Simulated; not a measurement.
{"formula": "Y2MgAu4In", "space_group": "P4/mmm", "property": "plasma frequency and Fermi velocity", "method": {"name": "r²SCAN", "program": "The DFT code and BoltzTraP2 26.3.1", "known_error": "In our tests on 28 metals, its plasma frequencies missed the measured ones by 13% in the median and were mostly too high, most of all in the magnets Fe and FeSn, at 1.7 and 2.6 times the measured."}, "notes": ["BoltzTraP2 interpolated the bands from 312 irreducible k-points. The sums over the Fermi surface are at 300 K, without spin–orbit coupling. The plasma frequency is Drude's, unscreened. All electrons are taken to have one mean free path λ, which isn't calculated. Correlations that make electrons heavier are left out."], "values": {"plasma_frequency_eV": 5.76, "rms_fermi_velocity_1e5_m_per_s": 7.72, "resistivity_times_mean_free_path_1e-16_ohm_m2": 12.1, "lowest_plasma_frequency_eV": 5.72, "highest_plasma_frequency_eV": 5.85, "resistivity_times_mean_free_path_along_best_axis_1e-16_ohm_m2": 11.9, "resistivity_times_mean_free_path_along_worst_axis_1e-16_ohm_m2": 12.2}, "structure": {"cell": {"a": 4.893, "c": 6.94}, "sites": [["Y", "1a", 0, 0, 0], ["Y", "1d", 0.5, 0.5, 0.5], ["Mg", "1b", 0, 0, 0.5], ["Au", "4i", 0, 0.5, 0.2595], ["In", "1c", 0.5, 0.5, 0]], "relaxed_in": "r²SCAN", "starting_structure": "a calculated one from the Open Quantum Materials Database"}, "ground_state": {"method": "r²SCAN", "program": "dft", "energy_above_hull_meV_per_atom": 28, "magnetic_order": "none"}, "notes_on_the_results": {"notes": ["The plasma frequency is 5.72 eV in the ab plane and 5.85 along c, with a root mean square of 5.76. On their own k-mesh, these sums have 0.44 states per eV and atom at the Fermi level.", "The resistivity times λ is 12.2 × 10⁻¹⁶ Ω m² in the ab plane and 11.9 along c, with a harmonic mean of 12.1."]}, "run_times": {"this_property": ["r²SCAN single point with band energies, 2 runs (8 atoms, 256 k-points): 13 s (bands at 60 k-points) and 20 s (bands at 126 k-points) on 4 vCPUs (AMD EPYC).", "r²SCAN single point with band energies, 3 runs (8 atoms, 256 k-points): from 8 s (bands at 320 k-points) to 11 s (bands at 312 k-points) on 16 vCPUs (AMD EPYC), summing to 30 s.", "BoltzTraP2, band interpolation and Boltzmann transport, 3 runs (8 atoms): from 10 s (5 bands, 60 irreducible k-points) to 11 s (6 bands, 312 irreducible k-points) on 4 vCPUs (AMD EPYC), summing to 32 s.", "Together these used 12 vCPU-minutes."]}}